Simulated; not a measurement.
{"subject": "Segregation of P in place of Si to the coincidence interface of tetragonal MoSi2(110) with Ta-terminated WC-type TaN(0001)", "series": ["Guests in place of Si at the coincidence interface of tetragonal MoSi2(110) with Ta-terminated WC-type TaN(0001), in which the guest changes", "P in place of Si at the interfaces of MoSi2 (C11b), in which the other material or the faces that meet changes"], "method": "Plane-wave PAW r²SCAN, at a cutoff of 510 eV, with no spin–orbit coupling, zero-point energy or entropy. The periodic cell has 135 sites and one guest for every 0.71 nm² of the interface, 9.0 Å from its images. Its size is fixed, and its second interface, whose atoms are held, is 13.6 Å away across the MoSi2. The learned potential PET-MAD proposed forms at the interface from 80 starts. r²SCAN relaxed 8 of those forms, mostly the likeliest to be lowest. The perfect crystal, in a cell of 81 sites, was searched likewise. Throughout, the perfect crystal included, the guest replaces one Si atom. It may prefer another sort of site, which isn't compared here. A guest beside a vacancy wasn't tried, and a large one may lie lower there. Nor was it tried on the sites of the TaN or inside that, where it may lie lower. Relaxations ran to 0.015 eV/Å, looser than the program's default, on 6 k-points with a Gaussian smearing of 0.25 eV. Each energy is a single point on 34 k-points, at a smearing of 0.15 eV, with a search for lower electronic states, extrapolated to no smearing. In those the program solves a few k-points and interpolates to the rest, which isn't its default, and the search's trials take a coarser mesh. The other cells' meshes are about as dense. The other methods are such single points on r²SCAN's lowest structures, scaled to their own volume of MoSi2: PBEsol (480 eV, lengths × 0.9978) and RPBE (480 eV, lengths × 1.0101). Neighbours are an element's atoms up to 1.25 times as far as its nearest. A segregation energy is a form's energy less that of the guest's lowest form in the perfect crystal, so a negative one means that the interface binds it. The perfect crystal's lowest form was also relaxed in r²SCAN in a cell of 432 sites. That changes its lowest energy by -0.05 eV in r²SCAN, -0.05 eV in PBEsol and -0.05 eV in RPBE, and the segregation energies count from there. Whether the guest would dissolve or precipitate isn't tested.", "known_errors": "In our tests on 6 cases at interfaces, twice the area moved the lowest segregation energy by 0.04 eV on average (8% of the mean size, and at most 0.11 eV), and the change in the work of separation by 0.07 eV on average (8% of the mean size, and at most 0.18 eV). Harder searches on other potentials found a form over 0.05 eV lower, in the bulk or at the interface, in none of 20 random cases, and on the faces in 4 of 20. None of those tests had a compound wire or SiO2. In MoSi2 and WSi2 a defect's energy can converge slowly with the cell's size. So a weak binding's sign may differ at a lower coverage. ", "lab_check": "Too few measurements could be compared to pass or fail our segregation energies at interfaces. Against the only one, a loosely measured enthalpy at Al's interface with Al₂O₃, r²SCAN bound the guest too weakly, by 57% of the measured size.", "clean_interface": {"method": "r²SCAN", "surface_cells_of_wire_and_partner": [4, 9], "angle_between_their_shortest_lattice_vectors_deg": 0.1, "wire_strain_percent": 0, "partner_principal_strains_percent": [2.8, 2.5], "wire_thickness_A": 13.6, "partner_thickness_A": 11.0, "wire_atoms_in_a_full_layer": 12, "wire_atoms_added_at_the_interface": 0, "wires_outer_layers": [{"atoms": 12, "spacing_from_the_partners_first_layer_A": 2.36}], "pairs_across_the_interface": {"Mo-N": {"shortest_A": 3.85}, "Mo-Ta": {"shortest_A": 2.56, "within_3.89_A": {"pairs_per_nm2": 24.0, "mean_A": 3.26}}, "Si-N": {"shortest_A": 3.72}, "Si-Ta": {"shortest_A": 2.53, "within_3.37_A": {"pairs_per_nm2": 25.4, "mean_A": 2.82}}}, "work_of_separation_J_m2": 4.58, "work_of_parting_one_layer_within_the_wire_J_m2": 3.77, "found_by": "learned potentials' searches over translations and the number of the wire's formula units, with the lowest forms relaxed in r²SCAN. The orientation and termination were chosen, and the interface was kept sharp."}, "in_the_perfect_crystal": [{"form": "in place of Si", "r²SCAN": {"site_without_the_guest": {"neighbours": "9 Si at a mean 2.88 Å and 5 Mo at a mean 2.60 Å", "Voronoi_volume_A3": 13.4}, "guest_to_neighbours_A": {"Mo": [2.56, 2.56, 2.56, 2.56, 2.63], "Si": [2.59, 2.67, 2.67, 2.67, 2.67, 3.22, 3.22, 3.22, 3.22]}, "guest_Voronoi_volume_A3": 13.4, "largest_move_of_the_host_A": 0.05, "guest_Bader_charge_e": -0.76}}], "at_the_interface": [{"form": "in place of Si, 1.4 Å from the plane", "such_places_per_nm2": 1.41, "r²SCAN": {"site_without_the_guest": {"neighbours": "4 Mo at a mean 2.58 Å, 6 Si at a mean 2.71 Å and 1 Ta at a mean 2.53 Å", "Voronoi_volume_A3": 13.2}, "guest_to_neighbours_A": {"Mo": [2.42, 2.55, 2.59, 2.67], "Ta": [2.47], "Si": [2.49, 2.54, 2.61, 2.71, 3.07, 3.09]}, "guest_Voronoi_volume_A3": 13.2, "largest_move_of_the_host_A": 0.07, "guest_Bader_charge_e": -1.0, "segregation_energy_eV": -0.43}}, {"form": "in place of Si, 1.4 Å from the plane", "such_places_per_nm2": 1.41, "r²SCAN": {"site_without_the_guest": {"neighbours": "4 Mo at a mean 2.57 Å, 6 Si at a mean 2.72 Å and 1 Ta at a mean 2.53 Å", "Voronoi_volume_A3": 13.2}, "guest_to_neighbours_A": {"Mo": [2.43, 2.52, 2.53, 2.69], "Ta": [2.47], "Si": [2.51, 2.61, 2.62, 2.71, 3.06, 3.12]}, "guest_Voronoi_volume_A3": 13.2, "largest_move_of_the_host_A": 0.06, "guest_Bader_charge_e": -0.96, "segregation_energy_eV": -0.4}}, {"form": "in place of Si, 1.1 Å from the plane", "such_places_per_nm2": 1.41, "r²SCAN": {"site_without_the_guest": {"neighbours": "4 Si at a mean 2.66 Å, 4 Mo at a mean 2.61 Å and 3 Ta at a mean 2.86 Å", "Voronoi_volume_A3": 14.0}, "guest_to_neighbours_A": {"Mo": [2.48, 2.51, 2.58, 2.74], "Si": [2.55, 2.72, 2.76, 2.83], "Ta": [2.65, 2.66, 3.14]}, "guest_Voronoi_volume_A3": 13.9, "largest_move_of_the_host_A": 0.08, "guest_Bader_charge_e": -0.99, "segregation_energy_eV": -0.07}}, {"form": "in place of Si, 3.4 Å from the plane", "such_places_per_nm2": 1.41, "r²SCAN": {"site_without_the_guest": {"neighbours": "5 Mo at a mean 2.61 Å and 6 Si at a mean 2.73 Å", "Voronoi_volume_A3": 13.6}, "guest_to_neighbours_A": {"Mo": [2.51, 2.56, 2.56, 2.6, 2.62], "Si": [2.6, 2.65, 2.67, 2.73, 2.75, 3.24]}, "guest_Voronoi_volume_A3": 13.6, "largest_move_of_the_host_A": 0.06, "guest_Bader_charge_e": -0.77, "segregation_energy_eV": -0.07}}, {"form": "in place of Si, 3.4 Å from the plane", "such_places_per_nm2": 1.41, "r²SCAN": {"site_without_the_guest": {"neighbours": "5 Mo at a mean 2.60 Å and 7 Si at a mean 2.80 Å", "Voronoi_volume_A3": 13.5}, "guest_to_neighbours_A": {"Mo": [2.48, 2.56, 2.57, 2.59, 2.6], "Si": [2.6, 2.64, 2.66, 2.7, 2.79, 3.22, 3.23]}, "guest_Voronoi_volume_A3": 13.5, "largest_move_of_the_host_A": 0.08, "guest_Bader_charge_e": -0.76, "segregation_energy_eV": -0.06}}, {"form": "in place of Si, 3.5 Å from the plane (the tightest site)", "such_places_per_nm2": 1.41, "r²SCAN": {"site_without_the_guest": {"neighbours": "5 Si at a mean 2.57 Å and 5 Mo at a mean 2.60 Å", "Voronoi_volume_A3": 13.0}, "guest_to_neighbours_A": {"Si": [2.47, 2.56, 2.66, 2.66, 2.68], "Mo": [2.52, 2.54, 2.55, 2.57, 2.65]}, "guest_Voronoi_volume_A3": 13.0, "largest_move_of_the_host_A": 0.06, "guest_Bader_charge_e": -0.81, "segregation_energy_eV": 0.02}}, {"form": "in place of Si, 1.1 Å from the plane (the roomiest site)", "such_places_per_nm2": 1.41, "r²SCAN": {"site_without_the_guest": {"neighbours": "4 Si at a mean 2.64 Å, 4 Mo at a mean 2.65 Å and 2 Ta at a mean 2.76 Å", "Voronoi_volume_A3": 14.5}, "guest_to_neighbours_A": {"Mo": [2.51, 2.66, 2.66, 2.69], "Ta": [2.54, 2.87], "Si": [2.56, 2.67, 2.75, 2.76]}, "guest_Voronoi_volume_A3": 14.4, "largest_move_of_the_host_A": 0.09, "guest_Bader_charge_e": -0.9, "segregation_energy_eV": 0.15}}], "lowest_form": {"segregation_energy_eV": {"r²SCAN": -0.43, "PBEsol": -0.41, "RPBE": -0.41}, "agreement": "The methods agree on the sign. In r²SCAN, PBEsol and RPBE the interface binds the guest. They span 0.02 eV, or 5% of the largest."}, "cohesion": {"method": "The cell is parted between its two materials by 13 Å of vacuum, with a dipole correction, and relaxed. The change in the work of separation is the guest's energy on the faces less that in its lowest form at the interface (Rice and Wang's measure), so a positive one strengthens it and a negative one embrittles it. This is ideal brittle parting, with no plasticity, and it matters only as far as the guest gathers there. r²SCAN relaxed 3 of the potential's forms on the faces. The two materials stay joined at the cell's second interface.", "lab_check": "This sort missed its lab check, of the sign of a guest's effect on adhesion. With the guest in the lowest form that counted on either face, r²SCAN (in some cases r²SCAN+rVV10) had the right sign in 12 of 13 cases where it lowers a measured adhesion, and in 6 of 11 where it raises one (3 of 11 before we found values on oxides' faces unsound, and stopped counting them). With the guest kept on the wire's face those were 9 of 13 and 9 of 11. Most of the measurements are loose, and a bare face can be far more reactive than a real one.", "doubts": ["Some of these results are doubtful; see the notes after them."], "with_the_guest_on_the_face_of_the_wire": {"form": "in place of Si, in the outermost plane of the face of MoSi2", "r²SCAN": {"site_without_the_guest": {"neighbours": "4 Si at a mean 2.61 Å and 4 Mo at a mean 2.61 Å"}, "guest_to_neighbours_A": {"Mo": [2.52, 2.52, 2.56, 2.64], "Si": [2.56, 2.66, 2.73, 2.73, 3.19, 3.19]}, "largest_move_of_the_host_A": 0.09, "guest_Bader_charge_e": -0.74, "change_in_work_function_eV": 0.07, "segregation_energy_eV": -0.37}, "change_in_work_of_separation_eV_per_guest": {"r²SCAN": 0.06, "PBEsol": 0.07, "RPBE": 0.0}, "at_this_coverage": {"r²SCAN": {"J_m2": 0.01, "percent_of_the_clean_work": 0.3}}, "agreement": "In r²SCAN and PBEsol it raises the work of this parting, which isn't the easiest. In RPBE the value is within 0.05 eV of zero. They span 0.07 eV, or 100% of the largest."}, "with_the_guest_on_the_face_of_the_other_material": {"form": "1.8 Å beyond the outermost plane of the face of TaN, with one Si site left empty on the other face", "r²SCAN": {"site_without_the_guest": {"neighbours": "4 Si at a mean 2.61 Å and 4 Mo at a mean 2.61 Å"}, "guest_to_neighbours_A": {"Ta": [2.49, 2.49, 2.5], "N": [3.2]}, "largest_move_of_the_host_A": 0.07, "guest_Bader_charge_e": -1.09, "change_in_work_function_eV": 0.21, "segregation_energy_eV": -1.99}, "change_in_work_of_separation_eV_per_guest": {"r²SCAN": -1.56, "PBEsol": -0.95, "RPBE": -1.53}, "at_this_coverage": {"r²SCAN": {"J_m2": -0.35, "percent_of_the_clean_work": -7.7}}, "agreement": "The methods agree on the sign. In r²SCAN, PBEsol and RPBE it lowers the work of separation of the interface. They span 0.61 eV, or 39% of the largest."}, "notes_on_the_results": {"doubts": ["In r²SCAN, on the faces, the cell without the guest is magnetic, which may be an artefact.", "The clean MoSi2 parts more easily within itself, so this isn't where the joint would break, and its own atoms may also gain by staying on the other face."]}}, "structure": {"about": "The lowest form at the interface, relaxed in r²SCAN, in Å, from the guest outwards. The interface is normal to z.", "cell": [[9.035, 0.0, 0.0], [4.496, 7.837, 0.0], [-0.118, 0.205, 24.664]], "atoms": "P 0.00 0.00 0.00; Mo 1.16 0.65 -2.02; Ta 0.06 -0.23 2.46; Si -1.12 -0.66 -2.13; Si 0.02 -2.53 0.27; Mo 0.02 2.54 0.17; Mo -2.23 -1.31 0.16; Si -2.27 1.24 0.31; Mo 2.32 -1.31 0.18; Si 2.37 1.27 0.31; Si -1.11 1.98 -2.07; Si 1.19 -1.97 -2.07; Ta -1.52 2.36 2.57; Ta 1.55 2.38 2.57; Ta -2.94 -0.28 2.62; Mo -3.35 0.67 -2.05; Mo -1.09 -3.24 -2.07; Ta 3.01 -0.30 2.64; Si 1.15 3.26 -2.05; Si 3.43 -0.64 -2.04; Ta -1.38 -2.91 2.56; Ta 1.45 -2.90 2.54; N -1.46 0.60 4.01; Si 0.06 0.02 -4.34; N 1.53 0.59 4.02; Si -3.32 -1.93 -2.13; Si 3.43 1.99 -2.01; Si -4.46 0.07 0.43; N 0.05 -2.02 4.01; Si -2.29 -3.89 0.28; Si -2.24 1.31 -4.32; Mo -2.22 -1.30 -4.35; Mo 0.03 2.61 -4.33; Si 0.03 -2.62 -4.33; Mo 2.30 -1.29 -4.32; Si 2.29 1.31 -4.34; N 0.02 3.19 3.98; Si -4.46 -2.54 -0.05; Mo 4.55 2.77 0.18; N -2.96 -2.03 3.99; N 3.04 -2.03 3.99; Ta 0.04 -0.29 5.42; Ta 4.55 2.17 2.67; Ta -4.49 -2.88 2.46; N 3.05 3.18 4.03; Ta -1.48 2.32 5.43; Ta 1.53 2.32 5.43; N 4.55 0.52 4.09; Ta -2.97 -0.30 5.45; Si -2.19 -3.91 -4.33; Ta 3.04 -0.30 5.46; Si 4.56 0.02 -4.32; Si 2.31 -3.91 -4.35; Ta -1.46 -2.90 5.41; Ta 1.55 -2.91 5.42; Mo 1.16 0.66 -6.59; Si -1.10 -0.66 -6.62; Si -4.49 -2.62 -4.35; Mo 4.55 2.62 -4.32; Mo -5.60 -3.27 -2.08; Si 5.67 3.28 -2.04; Si -1.08 1.98 -6.59; Si 1.18 -1.95 -6.58; N -1.46 0.58 6.87; N 1.54 0.58 6.87; N 0.04 -2.03 6.85; Mo -3.35 0.66 -6.58; Mo -1.08 -3.26 -6.60; Si 3.41 -0.66 -6.58; Si 1.15 3.27 -6.59; Ta 4.54 2.31 5.46; N 0.02 3.19 6.86; Ta -4.48 -2.91 5.40; Si -3.33 -1.95 -6.61; Si -6.61 -3.91 0.28; Si 3.43 1.98 -6.60; N -2.98 -2.04 6.84; N 3.05 -2.04 6.87; N 6.03 3.19 4.03; N 3.03 3.19 6.87; N 4.54 0.57 6.89; Ta 0.04 -0.30 8.30; Ta 1.54 2.32 8.30; Ta -1.47 2.32 8.32; Ta -2.98 -0.29 8.29; Si 0.03 0.01 -8.87; Ta 3.04 -0.29 8.33; Ta -1.47 -2.90 8.27; Ta 1.55 -2.91 8.31; Si -2.26 1.29 -8.81; Mo 2.29 -1.30 -8.84; Mo 0.04 2.63 -8.86; Mo -5.60 -3.26 -6.60; Mo -2.21 -1.31 -8.88; Si 2.28 1.31 -8.87; Si 0.04 -2.62 -8.90; Si 5.65 3.26 -6.61; N 6.06 3.19 6.88; Ta 4.54 2.32 8.31; N -1.45 0.57 9.72; Ta -4.48 -2.91 8.27; N 1.53 0.58 9.76; N 0.04 -2.05 9.70; Si 4.58 0.02 -8.80; Si 2.31 -3.90 -8.87; Si -2.19 -3.91 -8.92; N 0.04 3.18 9.71; Si -4.47 -2.61 -8.88; Mo 4.55 2.61 -8.86; N -3.02 -2.01 9.64; N 3.05 -2.05 9.74; N 3.04 3.20 9.70; N 4.56 0.58 9.74; Si -1.13 1.94 -10.88; Ta 0.05 -0.35 11.17; Mo 1.11 0.68 -11.10; Si -1.18 -0.62 -11.24; Si 1.21 -1.86 -11.20; Si 3.47 -0.66 -10.88; Ta -2.95 -0.27 11.11; Ta 1.59 2.31 11.16; Ta -1.57 -2.83 11.06; Ta -1.43 2.31 11.26; Mo -3.40 0.64 -11.09; Mo -0.96 -3.33 -11.12; Ta 1.50 -2.99 11.19; Ta 3.06 -0.32 11.27; Si 1.10 3.32 -11.23; Si 3.39 1.90 -11.20; N 6.06 3.19 9.72; Si -3.29 -1.97 -11.34; Ta 4.58 2.39 11.16; Ta -4.49 -2.94 11.10; Mo -5.61 -3.22 -11.11; Si 5.74 3.20 -11.21"}, "run_times": ["relaxations with the learned potential PET-MAD, which propose the guest's sites, 3 runs (81 to 135 atoms): 51 to 298 s each on 16 vCPUs (AMD EPYC, Intel Xeon).", "r²SCAN relaxation, 14 runs (81 to 135 atoms): 46 to 1,189 s each on 8 vCPUs (AMD EPYC, AMD EPYC 9755, Intel Xeon).", "r²SCAN single point, with a search for lower electronic states, in the DFT code, 4 runs (81 atoms): 222 to 1,139 s each on 8 vCPUs (AMD EPYC, Intel Xeon).", "PBEsol stresses of the perfect crystal, for its lattice, in the DFT code (3 atoms): 20 s on 16 vCPUs (AMD EPYC).", "PBEsol single point, with a search for lower electronic states, in the DFT code, 4 runs (81 atoms): 78 to 692 s each on 8 vCPUs (AMD EPYC, Intel Xeon).", "RPBE stresses of the perfect crystal, for its lattice, in the DFT code (3 atoms): 19 s on 16 vCPUs (AMD EPYC).", "RPBE single point, with a search for lower electronic states, in the DFT code, 4 runs (81 atoms): 88 to 306 s each on 8 vCPUs (AMD EPYC, Intel Xeon).", "r²SCAN single point, with a search for lower electronic states, in the DFT code, 8 runs (135 atoms): 538 to 1,026 s each on 16 vCPUs (AMD EPYC, AMD EPYC 9755, Intel Xeon).", "PBEsol single point, with a search for lower electronic states, in the DFT code (135 atoms): 537 s on 16 vCPUs (AMD EPYC).", "PBEsol single point, with a search for lower electronic states, in the DFT code, 2 runs (135 atoms): 23 to 97 s each on one H200.", "RPBE single point, with a search for lower electronic states, in the DFT code (135 atoms): 443 s on 16 vCPUs (Intel Xeon).", "RPBE single point, with a search for lower electronic states, in the DFT code, 2 runs (135 atoms): 31 to 83 s each on one H200.", "r²SCAN relaxation, in which at least one calculation stopped for want of memory, 4 runs: 716 to 1,415 s each on 8 vCPUs (AMD EPYC, Intel Xeon).", "r²SCAN relaxation (135 atoms): 16 s on one H200.", "r²SCAN relaxation, 2 runs (135 to 432 atoms): 14 to 16 s each on one H100.", "r²SCAN relaxation, 2 runs (135 atoms): 266 to 341 s each on 16 vCPUs (AMD EPYC, Intel Xeon).", "r²SCAN single point, with a search for lower electronic states, in the DFT code (135 atoms): 166 s on one H200.", "r²SCAN single point, with a search for lower electronic states, in the DFT code, in which at least one calculation stopped for want of memory, 2 runs: 194 to 281 s each on 16 vCPUs (Intel Xeon).", "r²SCAN single point, with a search for lower electronic states, in the DFT code, 4 runs (135 to 432 atoms): 49 to 153 s each on one H100.", "PBEsol single point, with a search for lower electronic states, in the DFT code, 4 runs (135 to 432 atoms): 20 to 81 s each on one H100.", "RPBE single point, with a search for lower electronic states, in the DFT code, 4 runs (135 to 432 atoms): 21 to 101 s each on one H100.", "rev-vdW-DF2 stresses of the perfect crystal, for its lattice, in the DFT code (3 atoms): 36 s on 16 vCPUs (Intel Xeon).", "rev-vdW-DF2 single point, with a search for lower electronic states, in the DFT code, 2 runs (81 atoms): 104 to 112 s each on 8 vCPUs (AMD EPYC).", "rev-vdW-DF2 single point, with a search for lower electronic states, in the DFT code, 2 runs (432 atoms): 22 to 34 s each on one H100."]}